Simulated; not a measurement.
{"formula": "Rb4CrSe4", "space_group": "P4_2/nmc", "property": "Bader charges", "method": {"name": "r²SCAN+rVV10, with Bader's analysis of the density", "program": "our DFT code", "known_error": "In our tests on over 100 crystals, our DFT code's and VASP's mean charges of an element differed by 0.01 e in the median, and by about 0.3 e at most, in perchlorates, where our DFT code's match a calculation with all the electrons."}, "notes": ["A Bader charge is not an oxidation state: in a salt it's usually smaller, and in an alloy it also counts how the atoms share the space.", "Our own script averages the atoms' charges, and gives any maximum of the density on a bond between two like atoms of a non-metal or metalloid to those atoms.", "The remaining notes are on the crystal's structure and ground state.", "Without a U, the gap in r²SCAN+rVV10 of a compound with moments on an open d shell can be several times too narrow.", "r²SCAN+rVV10 can choose the wrong magnetic order, or give one to a crystal that really has none."], "caution": "The crystal's structure or ground state is in some doubt; see the notes after the results.", "structure": {"origin_choice": 2, "cell": {"a": 9.429, "c": 7.146}, "sites": [["Rb", "8g", 0.25, 0.0277, 0.5953], ["Cr", "2a", 0.75, 0.25, 0.75], ["Se", "8g", 0.25, 0.5438, 0.0712]], "relaxed_in": "r²SCAN+rVV10", "starting_structure": "a calculated one from the Alexandria database"}, "values": {"mean_charges_e": {"Rb": 0.8, "Cr": 1.22, "Se": -1.1}, "mean_basin_volumes_Å3": {"Rb": 30.5, "Cr": 11.4, "Se": 45.4}}, "ground_state": {"method": "r²SCAN+rVV10", "program": "our DFT code", "energy_above_hull_meV_per_atom": 3, "magnetic_order": "ferromagnetic", "kind_of_order_is_decided_in_this_method": false}, "notes_on_the_results": {"notes": ["The remaining notes are on the crystal's structure and ground state.", "The magnetic order is undecided, since the lowest states are too close to rank with confidence. The spins lie 7.1 Å or more apart and hardly couple, so they would be paramagnetic at all but the lowest temperatures.", "The gap depends on the order: in r²SCAN+rVV10 and on the same k-points, another state, with opposed spins and no net moment, has a gap that is 0.15 eV wider."]}, "run_times": {"this_property": ["Our DFT code, r²SCAN+rVV10 single point with Bader charges (18 atoms, 64 k-points, spin-polarised): 55 s on 16 vCPUs (Intel Xeon)."]}}